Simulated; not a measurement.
{"formula": "La4Bi2TeSe", "space_group": "P2/m", "property": "plasma frequency and Fermi velocity", "method": {"name": "r²SCAN+rVV10", "program": "The DFT code and BoltzTraP2 26.3.1", "known_error": "In our tests on 28 metals, its plasma frequencies missed the measured ones by 13% in the median and were mostly too high, most of all in the magnets Fe and FeSn, at 1.7 and 2.6 times the measured."}, "notes": ["BoltzTraP2 interpolated the bands from 1515 irreducible k-points. The sums over the Fermi surface are at 300 K, without spin–orbit coupling. The plasma frequency is Drude's, unscreened. All electrons are taken to have one mean free path λ, which isn't calculated. Correlations that make electrons heavier are left out."], "structure": {"cell": {"a": 7.861, "b": 4.578, "c": 7.936, "beta": 109.59}, "sites": [["La", "2m", 0.2552, 0, 0.7437], ["La", "2n", 0.2601, 0.5, 0.2608], ["Bi", "1a", 0, 0, 0], ["Bi", "1f", 0, 0.5, 0.5], ["Te", "1e", 0.5, 0.5, 0], ["Se", "1g", 0.5, 0, 0.5]], "relaxed_in": "r²SCAN+rVV10", "starting_structure": "a calculated one from the Alexandria database"}, "values": {"plasma_frequency_eV": 3.29, "rms_fermi_velocity_1e5_m_per_s": 5.61, "resistivity_times_mean_free_path_1e-16_ohm_m2": 26.5, "lowest_plasma_frequency_eV": 3.1, "highest_plasma_frequency_eV": 3.42, "resistivity_times_mean_free_path_along_best_axis_1e-16_ohm_m2": 24.1, "resistivity_times_mean_free_path_along_worst_axis_1e-16_ohm_m2": 30.0}, "ground_state": {"method": "r²SCAN+rVV10", "program": "dft", "energy_above_hull_meV_per_atom": 31, "magnetic_order": "none"}, "notes_on_the_results": {"notes": ["The plasma frequency is 3.42 eV at 6° from the normal to the bc plane, 3.33 at 6° from c and 3.10 along b, with a root mean square of 3.29. On their own k-mesh, these sums have 0.44 states per eV and atom at the Fermi level.", "The resistivity times λ is 24.1 × 10⁻¹⁶ Ω m² at 5° from the normal to the bc plane, 26.1 at 5° from c and 30.0 along b, with a harmonic mean of 26.5."]}, "run_times": {"this_property": ["r²SCAN+rVV10 single point with band energies, 7 runs (8 atoms, 168 k-points): from 12 s (bands at 78 k-points) to 55 s (bands at 1,515 k-points) on 16 vCPUs, summing to 3.2 min.", "BoltzTraP2, band interpolation and Boltzmann transport, 4 runs (8 atoms, 4 bands): from 3 s (78 irreducible k-points) to 10 s (1,515 irreducible k-points) on 4 vCPUs (AMD EPYC), summing to 21 s.", "Together these used 52 vCPU-minutes."]}}